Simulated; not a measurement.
{"formula": "Sm2Mn2Fe15", "space_group": "R-3m", "property": "electric field gradients and quadrupole couplings", "method": {"name": "r²SCAN", "program": "our DFT code", "known_error": "In our tests on 74 crystals, none a known magnet or with a U, 83 quadrupole couplings lay typically 10% from the measured ones, but small ones can be far off, and in four salts with nearly degenerate d orbitals Fe's Mössbauer splittings were mostly 1.6 to 3 times too large."}, "notes": ["The gradients are for atoms at rest. Vzz is the tensor's principal value of largest size. A coupling is the size of eQVzz/h, for the isotope's tabulated quadrupole moment Q (Stone, IAEA, INDC(NDS)-0833, 2021). A site's number counts its element's sites in the structure's order.", "The gradients are those of the magnetic state, whose order, uneven filling of the orbitals or slight distortion can give a site a gradient or an asymmetry that the structure's symmetry forbids. Where it makes a site's atoms differ, the largest is given. An NQR line leaves out the hyperfine field of that order, which would split it.", "In our tests on five metals of lanthanides with 4f in the core, each relaxed in both codes, our DFT code's and VASP's gradients at atoms other than the lanthanide and Pt differed by up to a quarter, and small ones and their asymmetries by more.", "Any hyperfine field from the 4f moments of Sm is left out.", "The remaining notes are on the crystal's structure and ground state.", "Sm is calculated as trivalent, with its 4f electrons held in the core, so their moment and levels are left out. Its PAW file is pslibrary's, regenerated with an added f projector that was set by agreement with VASP.", "r²SCAN puts the magnetic metals Cr, Fe and Co too low in energy beside many of their compounds, so one that has been made can seem unstable, most of all where that element is among its competing phases.", "r²SCAN can give a metal moments that are too large, or that the real one lacks, and can choose the wrong order."], "caution": "Some of these results are doubtful; see the notes after them.", "values": {"sites": {"Sm": {"Vzz_1e21_V_per_m2": null}, "Mn": {"Vzz_1e21_V_per_m2": 5.51, "asymmetry": 0.0, "Vzz_axis": "along c (towards a neighbouring Mn)", "isotope": "55Mn", "quadrupole_coupling_size_MHz": 43.9, "highest_NQR_line_MHz": 13.2}, "Fe1": {"Vzz_1e21_V_per_m2": 3.34, "asymmetry": 0.66}, "Fe2": {"Vzz_1e21_V_per_m2": 5.23, "asymmetry": 0.92}, "Fe3": {"Vzz_1e21_V_per_m2": -6.25, "asymmetry": 0.03}}}, "structure": {"cell": {"a": 8.675, "c": 12.416}, "sites": [["Sm", "6c", 0, 0, 0.3437], ["Mn", "6c", 0, 0, 0.1026], ["Fe", "9d", 0.5, 0, 0.5], ["Fe", "18f", 0.295, 0, 0], ["Fe", "18h", 0.1671, 0.8329, 0.1762]], "relaxed_in": "r²SCAN", "starting_structure": "a calculated one from the Materials Project"}, "ground_state": {"method": "r²SCAN", "program": "our DFT code", "energy_above_hull_meV_per_atom": 63, "magnetic_order_without_4f_moments": "ferromagnetic"}, "notes_on_the_results": {"notes": ["In 10²¹ V/m², Vzz comes out as +3.91 (asymmetry 0.00) at Sm. That isn't given as a value, since the 4f electrons are frozen as a round shell, which leaves out their own gradient.", "By Löwdin's projections, Mn's d orbitals hold 5.72 electrons, and dxy + dx²−y² − (dxz + dyz)/2 − dz² is +0.08, with z along the axis of Vzz. These counts move charge from anions to cations, so they compare only between sites with like neighbours, and to about 0.03 electron. A positive imbalance makes Vzz more positive, but uneven p orbitals, which aren't counted, often outweigh it.", "At Fe1, Fe2 and Fe3, a coarser mesh of k-points may change the gradient by up to a quarter, or by 0.04 × 10²¹ V/m² where it is small.", "Where the asymmetry is near 1, Vzz's sign and axis say little."]}, "run_times": {"this_property": ["Our DFT code, r²SCAN single point with electric field gradients, 2 runs (19 atoms, spin-polarised): 57 s (400 k-points) and 1.7 min (864 k-points) on 16 vCPUs (AMD EPYC).", "Our DFT code, r²SCAN single point (19 atoms, 400 k-points, spin-polarised): 71 s on 16 vCPUs (AMD EPYC).", "Together these used 61 vCPU-minutes."]}}